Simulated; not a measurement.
{"formula": "SmRh2", "space_group": "Fd-3m", "property": "relaxed structure and ground state", "method": {"name": "optB86b-vdW", "program": "VASP 6.6.1", "in_general": "The crystal is relaxed with density functional theory in VASP, a plane-wave PAW code, using optB86b-vdW, a nonlocal van der Waals functional, with spin. DFT starts from a learned potential's guess (PET-MAD or PET-OMat) where that lies near the starting structure, and from the starting structure too where the guess goes far. A few collinear magnetic orders are tried wherever a moment survives, and the relaxation keeps the starting symmetry unless such an order lowers it. All this is at 0 K, for perfectly ordered crystals, without zero-point energy, spin–orbit coupling or a Hubbard U. VASP gives the energies, forces and stresses, and our own optimiser moves the atoms and the cell, with the stress corrected for the finite cutoff.", "caveats": ["Holding 4f in the core can leave false steps in formation energy against La and Lu, which keep it in the valence. We haven't measured them in optB86b-vdW. A frozen 4f shell overstates the lanthanides' contraction. In our r²SCAN tests against measured cells, insulators' volumes were typically 2% too large with Pr or Nd and 1 to 2% too small with Dy to Tm, against 0.5% too large with Y, La or Lu.", "Our PAW files hold the 4f electrons of Sm in the core, as those of a trivalent ion, so its 4f moments and levels are left out unless a method treats that shell by name."]}, "notes": ["Sm is calculated as trivalent, with its 4f electrons held in the core, so their moment and levels are left out.", "Holding 4f in the core can leave false steps in formation energy against La and Lu, which keep it in the valence. We haven't measured them in optB86b-vdW. A frozen 4f shell overstates the lanthanides' contraction. In our r²SCAN tests against measured cells, insulators' volumes were typically 2% too large with Pr or Nd and 1 to 2% too small with Dy to Tm, against 0.5% too large with Y, La or Lu."], "values": {"volume_Å3_per_atom": 17.91, "density_g_per_cm3": 11.01, "formation_energy_eV_per_atom": -0.705, "band_gap_eV": 0.0, "magnetic_order_without_4f_moments": "none"}, "structure": {"origin_choice": 2, "cell": {"a": 7.547}, "sites": [["Sm", "8a", 0.125, 0.125, 0.125], ["Rh", "16d", 0.5, 0.5, 0.5]], "relaxed_in": "optB86b-vdW", "starting_structure": "a measured one from the Crystallography Open Database", "before_relaxation": {"space_group": "Fd-3m", "origin_choice": 2, "cell": {"a": 7.54}, "sites": [["Sm", "8a", 0.125, 0.125, 0.125], ["Rh", "16d", 0.5, 0.5, 0.5]]}}, "measured": ["Measured at an unlisted temperature: a = 7.540 Å (Zeitschrift für Metallkunde 64, 197, 1973; COD 1538084). The relaxed volume is 0.3% larger."], "notes_on_the_results": {"notes": ["Relaxed SmRh₂: space group Fd-3m, 6 atoms in the primitive cell, 17.91 Å³ per atom, 11.01 g/cm³", "Neighbours: Sm has 12 Rh at 3.13 Å and 4 Sm at 3.27 Å. Rh has 6 Rh at 2.67 Å and 6 Sm at 3.13 Å [icosahedron].", "Formation energy: −0.705 eV per atom, from rhombohedral Sm (space group R-3m) and fcc Rh (space group Fm-3m).", "Magnetism: no moments. No lower state came from starting with parallel spins. Sm's 4f moment is left out, since its 4f electrons are held in the core.", "Band gap (optB86b-vdW): none, so it is a metal. The density of states at the Fermi level, averaged over about 0.1 eV, is 0.47 per eV per atom."]}, "run_times": {"this_calculation": ["The learned potential PET-OMat, first guess at the structure, which DFT may not use (6 atoms): 7 s on 4 vCPUs (AMD EPYC).", "VASP, optB86b-vdW single point, 4 runs (6 atoms): from 17 s (4×4×4 k-mesh, spin-polarised, light settings) to 49 s (6×6×6 k-mesh, spin-polarised, light settings) on 16 vCPUs (AMD EPYC), summing to 2.0 min.", "The learned potential PET-OMat, finite-difference Hessian to precondition DFT's relaxation (6 atoms): 7 s on 4 vCPUs (AMD EPYC).", "VASP, optB86b-vdW relaxation (6 atoms, 6×6×6 k-mesh, 3 steps): 73 s on 16 vCPUs (AMD EPYC).", "VASP, optB86b-vdW single point with band energies (6 atoms, 432 k-points, bands at 45 k-points): 51 s on 16 vCPUs (AMD EPYC).", "Together these used 67 vCPU-minutes."]}}